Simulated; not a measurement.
{"material": "ZrZn on 4H-SiC(0001)", "family": "contacts to silicon carbide", "design": {"semiconductor": "4H-SiC", "face": "(0001)", "contact": "ZrZn"}, "name": "ZrZn on 4H-SiC(0001)", "semiconductor": "4H-SiC", "semiconductor_face": "(0001)", "contact": "ZrZn", "contact_structure": "relaxed from COD 1540230", "contact_space_group": "Pm-3m", "spin": "none, so any magnetic order is left out", "terminating_element": null, "segregated_element": null, "method": "Periodic cells of alternating semiconductor and contact, each with two interfaces and its own orientation of the contact, which takes the strain. The learned potential PET-MAD chose each cell's endings and arrangement. Our DFT code then relaxed all but the semiconductor's middle in r²SCAN (PAW, 480 eV). A barrier joins r²SCAN's Fermi level to the bulk's HSE06 band edges through the electrostatic potential in that middle, with spin–orbit coupling in the valence edge. It is the named face's, and the interface energy is the mean of that face's and the opposite one's. The interface energy is against the bulk semiconductor and the strained contact, whose strain energy is the learned potential's, at the chemical potentials given, which are in the middle of any range that is left free, and against the pure element for any added atoms. That with no reservoir has each cell at the potentials that favour it least, of those that the two crystals allow. A relaxation has settled once its forces are under 0.12 eV/Å and the next step promises under 0.03 eV, or once they are under 0.35 eV/Å and two steps have gained under 0.03 eV.", "check_against_measurements": {"summary": "This method failed its comparison with measurements on such contacts. Against 8 published barriers of cleanly laid or reacted contacts on bare 6H-SiC, it was 0.39 eV off (root mean square), and 0.18 eV too high on average. Seven more, on oxygen-covered 3C-SiC, were 0.71 eV too low. Over all 15, the difference between two contacts was 0.51 eV off, which is worse than the 0.41 eV of predicting none, and had the right sign in only 12 of 23 pairs that differ by 0.2 eV or more. Most compounds, and interface energies, are unchecked. The calculated gaps are 0.11 to 0.14 eV under the measured ones in Hara's thesis (Kyoto University). So these values are this method's, and aren't known to be a real contact's.", "properties": {}}, "notes": ["on this polar face the barrier is rough, as the potential's slope in the semiconductor's middle is followed in a straight line to the face", "every interface is clean and at 0 K; the search lets the outer 3 to 4 Å of each crystal mix, which for a reactive metal can take up most or all of the contact, as that may be only 11 Å thick", "the search is short and can miss the lowest arrangement, and the barriers have no image lowering or band bending", "the k-mesh is shifted to leave out the zone's centre, so states at a band's very edge aren't sampled; a negative barrier means that the Fermi level lies in the band, and its size is rough", "VASP supplied the band edges' small steps from the k-mesh to the true extrema, and the spin–orbit shift", "the search could add or remove outer atoms, so the element that meets the contact needn't be the one that usually ends this face"], "electron_barrier_eV": 1.27, "hole_barrier_eV": 1.86, "hse06_band_gap_eV": 3.14, "interface_energy_J_per_m2": 1.6, "interface_energy_with_no_reservoir_J_per_m2": 1.92, "values_are": "means over the cells", "cells_without_a_result": 0, "barrier_standard_error_eV": 0.19, "barrier_standard_error_is": "from the 0.27 eV by which such a contact's cells usually scatter", "chemical_potentials_against_the_elements_eV": {"Si": -0.36, "C": -0.36, "Zr": -0.33, "Zn": -0.33}, "cells": [{"contact_face": "(111)", "contact_strains_percent": [-0.0, -0.0], "area_angstrom2": 57.4, "formula": "C56Si62Zn21Zr20", "electron_barrier_eV": 1.31, "hole_barrier_eV": 1.83, "interface_energy_J_per_m2": 1.55, "rough_electron_barrier_at_the_opposite_face_eV": 1.43, "k_mesh": [4, 4, 1], "largest_force_eV_per_angstrom": 0.178, "relaxation_settled": true, "thickest_mixed_layer_angstrom": 0.2, "contact_atoms": 41, "contact_atoms_over_3.6_angstrom_from_the_semiconductors": 25, "structure_from_the_learned_potential": {"lattice_angstrom": [[-1.538, 7.991, 0.0], [-6.152, -5.327, 0.0], [-0.873, 0.011, 35.267]], "species": ["Zn", "Zn", "Zn", "Zr", "Zn", "Zn", "Zn", "Zr", "Zr", "Zr", "Zr", "Si", "Si", "Si", "Si", "Si", "C", "C", "C", "C", "C", "C", "C", "Si", "Si", "Si", "Si", "Si", "Si", "Si", "C", "C", "C", "C", "C", "C", "C", "Si", "Si", "Si", "Si", "Si", "Si", "Si", "C", "C", "C", "C", "C", "C", "C", "Si", "Si", "Si", "Si", "Si", "Si", "Si", "C", "C", "C", "C", "C", "C", "C", "Si", "Si", "Si", "Si", "Si", "Si", "Si", "C", "C", "C", "C", "C", "C", "C", "Si", "Si", "Si", "Si", "Si", "Si", "Si", "C", "C", "C", "C", "C", "C", "C", "Si", "Si", "Si", "Si", "Si", "Si", "Si", "C", "C", "C", "C", "C", "C", "C", "Si", "Si", "Si", "Si", "Si", "Si", "Si", "C", "C", "C", "C", "C", "C", "C", "Si", "Si", "Si", "Si", "Si", "Si", "Si", "Zn", "Zn", "Zr", "Si", "Zn", "Zr", "Zr", "Zn", "Zn", "Zn", "Zr", "Zr", "Zr", "Zn", "Zn", "Zn", "Zr", "Zr", "Zr", "Zn", "Zn", "Zn", "Zr", "Zr", "Zr", "Zn", "Zn", "Zn", "Zr", "Zr", "Zr"], "cartesian_positions_angstrom": [[-6.073, -1.816, -13.774], [-1.462, -1.006, -13.108], [-4.509, 2.542, -12.997], [-1.468, 2.113, -11.975], [-3.516, 0.254, -11.799], [-6.884, 2.883, -11.758], [-3.074, 4.501, -11.817], [-4.19, -2.549, -11.912], [-6.416, 0.142, -11.845], [-1.557, -0.825, -10.173], [-3.937, 2.142, -9.876], [-6.143, -3.761, -9.81], [-4.536, -0.765, -9.824], [-1.774, 4.411, -9.772], [-4.368, 4.821, -9.7], [-6.626, 1.724, -9.667], [-6.132, -3.555, -7.907], [-4.618, -0.89, -7.898], [-1.541, -0.879, -7.867], [-1.546, 4.424, -7.872], [-3.099, 1.784, -7.832], [-4.599, 4.433, -7.848], [-6.133, 1.771, -7.841], [-1.558, 0.887, -7.293], [-6.147, -1.782, -7.285], [-1.575, 6.215, -7.252], [-3.057, -1.751, -7.257], [-6.15, 3.559, -7.246], [-4.598, 0.867, -7.213], [-3.066, 3.535, -7.208], [-1.531, 0.893, -5.364], [-3.075, 3.556, -5.328], [-6.15, -1.78, -5.375], [-1.536, 6.209, -5.35], [-3.082, -1.774, -5.352], [-4.618, 0.88, -5.332], [-6.149, 3.552, -5.355], [-6.154, -3.552, -4.73], [-1.531, 4.438, -4.724], [-4.617, -0.896, -4.723], [-6.156, 1.773, -4.723], [-1.538, -0.883, -4.735], [-3.069, 1.772, -4.727], [-4.615, 4.445, -4.721], [-6.152, -3.552, -2.836], [-1.538, 4.44, -2.836], [-4.614, -0.888, -2.836], [-6.152, 1.776, -2.836], [-1.538, -0.888, -2.836], [-3.076, 1.776, -2.836], [-4.614, 4.44, -2.836], [-4.614, -2.664, -2.205], [-6.152, 0.0, -2.205], [-3.076, 0.0, -2.205], [-4.614, 2.664, -2.205], [0.0, 0.0, -2.205], [-1.538, 2.664, -2.205], [-3.076, 5.327, -2.205], [-4.614, -2.664, -0.312], [-6.152, 0.0, -0.312], [-3.076, 0.0, -0.312], [-4.614, 2.664, -0.312], [0.0, 0.0, -0.312], [-1.538, 2.664, -0.312], [-3.076, 5.327, -0.312], [-6.152, -3.552, 0.312], [-1.538, 4.44, 0.312], [-4.614, -0.888, 0.312], [-6.152, 1.776, 0.312], [-1.538, -0.888, 0.312], [-3.076, 1.776, 0.312], [-4.614, 4.44, 0.312], [-6.152, -3.552, 2.199], [-1.538, 4.44, 2.199], [-4.614, -0.888, 2.199], [-6.152, 1.776, 2.199], [-1.538, -0.888, 2.199], [-3.076, 1.776, 2.199], [-4.614, 4.44, 2.199], [-1.538, 0.888, 2.83], [-3.076, 3.552, 2.83], [-6.152, -1.776, 2.83], [-1.538, 6.215, 2.83], [-3.076, -1.776, 2.83], [-4.614, 0.888, 2.83], [-6.152, 3.552, 2.83], [-1.542, 0.894, 4.73], [-3.076, 3.549, 4.733], [-6.146, -1.771, 4.725], [-1.537, 6.216, 4.728], [-3.075, -1.78, 4.726], [-4.608, 0.891, 4.732], [-6.158, 3.555, 4.725], [-6.157, -3.542, 5.347], [-1.534, 4.435, 5.342], [-4.605, -0.885, 5.349], [-6.148, 1.78, 5.34], [-1.542, -0.884, 5.34], [-3.076, 1.777, 5.37], [-4.619, 4.432, 5.347], [-6.144, 1.785, 7.225], [-1.545, -0.882, 7.227], [-1.53, 4.432, 7.231], [-6.163, -3.536, 7.243], [-4.623, 4.428, 7.243], [-4.598, -0.883, 7.248], [-3.075, 1.774, 7.294], [-3.072, 5.326, 7.818], [-7.688, 2.67, 7.829], [-6.145, 0.011, 7.84], [-4.62, -2.659, 7.865], [-1.54, 2.674, 7.909], [-3.068, -0.006, 7.91], [-4.622, 2.658, 7.901], [-3.067, 5.324, 9.675], [-6.152, -5.315, 9.69], [-6.14, 0.025, 9.708], [-4.621, -2.66, 9.765], [-1.55, 2.677, 9.866], [-4.624, 2.66, 9.853], [-3.065, -0.008, 9.872], [-1.519, 4.504, 10.356], [-1.474, -0.92, 10.352], [-4.601, 4.472, 10.342], [-6.212, 1.776, 10.418], [-6.139, -3.568, 10.407], [-4.645, -0.892, 10.42], [-3.09, 1.771, 10.52], [-1.964, 5.922, 12.439], [-6.122, -4.772, 12.565], [-1.51, 2.929, 12.646], [-4.202, 4.908, 12.606], [-5.605, -0.432, 12.66], [-2.822, -0.332, 12.694], [-4.949, 2.399, 12.823], [-4.719, -2.767, 14.02], [-7.2, 0.917, 14.562], [-2.983, 1.762, 14.675], [-3.502, 4.612, 15.112], [-0.352, 0.804, 15.267], [-4.877, -0.256, 15.332], [-2.344, -0.859, 16.181], [-5.369, 2.545, 15.954], [-1.004, 3.472, 15.902], [-1.291, 6.183, 17.282], [-2.947, 1.74, 17.375], [-4.414, -2.826, 17.135], [-4.886, -0.098, 18.108], [-0.354, 0.81, 18.104], [-3.384, 4.404, 17.991], [-2.36, -0.999, 19.074], [-5.462, 2.62, 19.09], [-0.776, 3.486, 18.816], [-1.301, 6.01, 20.262], [-2.732, 1.775, 20.246], [-4.522, -2.678, 20.184], [-4.8, 0.024, 20.874], [-0.258, 0.692, 20.924], [-3.49, 4.376, 20.832]]}, "structure_relaxed_in_r2scan": {"lattice_angstrom": [[-1.538, 7.991, 0.0], [-6.152, -5.327, 0.0], [-0.859, -0.112, 35.328]], "species": ["Zn", "Zn", "Zn", "Zr", "Zn", "Zn", "Zn", "Zr", "Zr", "Zr", "Zr", "Si", "Si", "Si", "Si", "Si", "C", "C", "C", "C", "C", "C", "C", "Si", "Si", "Si", "Si", "Si", "Si", "Si", "C", "C", "C", "C", "C", "C", "C", "Si", "Si", "Si", "Si", "Si", "Si", "Si", "C", "C", "C", "C", "C", "C", "C", "Si", "Si", "Si", "Si", "Si", "Si", "Si", "C", "C", "C", "C", "C", "C", "C", "Si", "Si", "Si", "Si", "Si", "Si", "Si", "C", "C", "C", "C", "C", "C", "C", "Si", "Si", "Si", "Si", "Si", "Si", "Si", "C", "C", "C", "C", "C", "C", "C", "Si", "Si", "Si", "Si", "Si", "Si", "Si", "C", "C", "C", "C", "C", "C", "C", "Si", "Si", "Si", "Si", "Si", "Si", "Si", "C", "C", "C", "C", "C", "C", "C", "Si", "Si", "Si", "Si", "Si", "Si", "Si", "Zn", "Zn", "Zr", "Si", "Zn", "Zr", "Zr", "Zn", "Zn", "Zn", "Zr", "Zr", "Zr", "Zn", "Zn", "Zn", "Zr", "Zr", "Zr", "Zn", "Zn", "Zn", "Zr", "Zr", "Zr", "Zn", "Zn", "Zn", "Zr", "Zr", "Zr"], "cartesian_positions_angstrom": [[-6.04, -1.761, -13.788], [-1.462, -0.972, -13.045], [-4.483, 2.628, -12.94], [-1.443, 2.217, -11.948], [-3.458, 0.279, -11.683], [-6.828, 2.998, -11.523], [-3.01, 4.59, -11.55], [-4.156, -2.454, -11.934], [-6.342, 0.177, -11.845], [-1.477, -0.785, -10.176], [-3.887, 2.235, -9.935], [-6.204, -3.497, -9.789], [-4.595, -0.746, -9.804], [-1.405, 4.178, -9.811], [-4.654, 4.895, -9.691], [-6.532, 1.535, -9.646], [-6.137, -3.539, -7.893], [-4.618, -0.877, -7.882], [-1.533, -0.891, -7.88], [-1.527, 4.408, -7.893], [-3.101, 1.785, -7.861], [-4.613, 4.452, -7.862], [-6.149, 1.762, -7.823], [-1.56, 0.885, -7.3], [-6.142, -1.773, -7.238], [-1.573, 6.204, -7.246], [-3.056, -1.734, -7.242], [-6.166, 3.554, -7.251], [-4.593, 0.882, -7.216], [-3.06, 3.538, -7.238], [-1.538, 0.892, -5.368], [-3.082, 3.561, -5.345], [-6.149, -1.775, -5.345], [-1.543, 6.2, -5.346], [-3.08, -1.77, -5.347], [-4.617, 0.883, -5.332], [-6.154, 3.548, -5.358], [-6.158, -3.556, -4.731], [-1.541, 4.436, -4.721], [-4.613, -0.89, -4.717], [-6.157, 1.77, -4.726], [-1.537, -0.882, -4.732], [-3.073, 1.777, -4.729], [-4.62, 4.445, -4.725], [-6.152, -3.552, -2.836], [-1.538, 4.44, -2.836], [-4.614, -0.888, -2.836], [-6.152, 1.776, -2.836], [-1.538, -0.888, -2.836], [-3.076, 1.776, -2.836], [-4.614, 4.44, -2.836], [-4.614, -2.664, -2.205], [-6.152, 0.0, -2.205], [-3.076, 0.0, -2.205], [-4.614, 2.664, -2.205], [0.0, 0.0, -2.205], [-1.538, 2.664, -2.205], [-3.076, 5.327, -2.205], [-4.614, -2.664, -0.312], [-6.152, 0.0, -0.312], [-3.076, 0.0, -0.312], [-4.614, 2.664, -0.312], [0.0, 0.0, -0.312], [-1.538, 2.664, -0.312], [-3.076, 5.327, -0.312], [-6.152, -3.552, 0.312], [-1.538, 4.44, 0.312], [-4.614, -0.888, 0.312], [-6.152, 1.776, 0.312], [-1.538, -0.888, 0.312], [-3.076, 1.776, 0.312], [-4.614, 4.44, 0.312], [-6.152, -3.552, 2.199], [-1.538, 4.44, 2.199], [-4.614, -0.888, 2.199], [-6.152, 1.776, 2.199], [-1.538, -0.888, 2.199], [-3.076, 1.776, 2.199], [-4.614, 4.44, 2.199], [-1.538, 0.888, 2.83], [-3.076, 3.552, 2.83], [-6.152, -1.776, 2.83], [-1.538, 6.215, 2.83], [-3.076, -1.776, 2.83], [-4.614, 0.888, 2.83], [-6.152, 3.552, 2.83], [-1.537, 0.894, 4.725], [-3.078, 3.548, 4.728], [-6.145, -1.773, 4.723], [-1.541, 6.212, 4.725], [-3.073, -1.776, 4.721], [-4.609, 0.89, 4.728], [-6.159, 3.552, 4.72], [-6.155, -3.543, 5.354], [-1.534, 4.431, 5.344], [-4.604, -0.887, 5.352], [-6.152, 1.777, 5.339], [-1.541, -0.881, 5.343], [-3.072, 1.774, 5.363], [-4.622, 4.436, 5.342], [-6.15, 1.779, 7.215], [-1.541, -0.881, 7.226], [-1.53, 4.431, 7.227], [-6.161, -3.535, 7.249], [-4.623, 4.433, 7.225], [-4.6, -0.889, 7.249], [-3.074, 1.773, 7.276], [-3.074, 5.324, 7.816], [-7.683, 2.67, 7.842], [-6.145, 0.01, 7.847], [-4.616, -2.666, 7.882], [-1.545, 2.672, 7.909], [-3.067, -0.007, 7.905], [-4.623, 2.659, 7.876], [-3.074, 5.325, 9.664], [-6.142, -5.321, 9.704], [-6.142, 0.027, 9.713], [-4.626, -2.664, 9.785], [-1.549, 2.68, 9.869], [-4.616, 2.671, 9.775], [-3.065, -0.013, 9.861], [-1.53, 4.517, 10.366], [-1.466, -0.924, 10.36], [-4.598, 4.463, 10.353], [-6.168, 1.786, 10.441], [-6.149, -3.578, 10.444], [-4.654, -0.892, 10.433], [-3.118, 1.775, 10.506], [-1.916, 6.02, 12.444], [-6.219, -4.646, 12.674], [-1.634, 2.944, 12.69], [-4.099, 4.794, 12.615], [-5.607, -0.535, 12.699], [-2.867, -0.329, 12.705], [-5.087, 2.301, 13.065], [-4.675, -2.845, 14.029], [-7.275, 0.78, 14.663], [-2.982, 1.696, 14.76], [-3.54, 4.564, 15.19], [-0.355, 0.741, 15.39], [-4.907, -0.35, 15.384], [-2.366, -0.929, 16.406], [-5.36, 2.455, 16.087], [-1.065, 3.422, 15.967], [-1.267, 6.138, 17.361], [-2.956, 1.689, 17.456], [-4.425, -2.895, 17.207], [-4.861, -0.177, 18.222], [-0.361, 0.748, 18.28], [-3.388, 4.373, 18.119], [-2.332, -1.06, 19.246], [-5.435, 2.562, 19.211], [-0.783, 3.439, 18.877], [-1.264, 5.894, 20.323], [-2.636, 1.737, 20.308], [-4.552, -2.728, 20.24], [-4.739, 0.007, 21.036], [-0.2, 0.572, 21.146], [-3.504, 4.315, 21.056]]}}, {"contact_face": "(111)", "contact_strains_percent": [-1.8, -1.8], "area_angstrom2": 73.7, "formula": "C72Si78Zn26Zr28", "electron_barrier_eV": 1.24, "hole_barrier_eV": 1.89, "interface_energy_J_per_m2": 1.65, "rough_electron_barrier_at_the_opposite_face_eV": 2.1, "k_mesh": [4, 4, 1], "largest_force_eV_per_angstrom": 0.116, "relaxation_settled": true, "thickest_mixed_layer_angstrom": 0.2, "contact_atoms": 54, "contact_atoms_over_3.6_angstrom_from_the_semiconductors": 34, "structure_from_the_learned_potential": {"lattice_angstrom": [[9.227, 0.0, 0.0], [-4.614, 7.991, 0.0], [-3.632, 2.744, 35.258]], "species": ["Zn", "Zn", "Zn", "Zn", "Zr", "Zr", "Zr", "Zr", "Zn", "Zn", "Zn", "Zn", "Zr", "Zr", "Zr", "Zr", "Si", "Si", "Si", "Si", "Si", "C", "C", "C", "C", "C", "C", "C", "C", "C", "Si", "Si", "Si", "Si", "Si", "Si", "Si", "Si", "Si", "C", "C", "C", "C", "C", "C", "C", "C", "C", "Si", "Si", "Si", "Si", "Si", "Si", "Si", "Si", "Si", "C", "C", "C", "C", "C", "C", "C", "C", "C", "Si", "Si", "Si", "Si", "Si", "Si", "Si", "Si", "Si", "C", "C", "C", "C", "C", "C", "C", "C", "C", "Si", "Si", "Si", "Si", "Si", "Si", "Si", "Si", "Si", "C", "C", "C", "C", "C", "C", "C", "C", "C", "Si", "Si", "Si", "Si", "Si", "Si", "Si", "Si", "Si", "C", "C", "C", "C", "C", "C", "C", "C", "C", "Si", "Si", "Si", "Si", "Si", "Si", "Si", "Si", "Si", "C", "C", "C", "C", "C", "C", "C", "C", "C", "Si", "Si", "Si", "Si", "Si", "Si", "Si", "Si", "Si", "C", "C", "C", "C", "C", "C", "C", "C", "C", "Si", "Si", "Si", "Si", "Si", "Si", "Si", "Si", "Si", "Zn", "Zn", "Zr", "Zr", "Si", "Zr", "Zr", "Zn", "Zn", "Zn", "Zn", "Zr", "Zr", "Zr", "Zr", "Zn", "Zn", "Zn", "Zn", "Zr", "Zr", "Zr", "Zr", "Zn", "Zn", "Zn", "Zn", "Zr", "Zr", "Zr", "Zr", "Zn", "Zn", "Zn", "Zn", "Zr", "Zr", "Zr", "Zr"], "cartesian_positions_angstrom": [[1.36, 7.898, -13.494], [-0.978, 3.945, -13.397], [-3.221, 7.915, -13.367], [3.636, 3.885, -13.248], [-0.889, 6.596, -12.59], [6.033, 2.51, -12.487], [3.666, 6.644, -12.511], [1.205, 2.558, -12.272], [6.07, 5.278, -11.919], [3.633, 1.253, -11.682], [1.387, 5.317, -11.604], [8.045, 1.082, -11.256], [-3.074, 7.494, -10.266], [-1.178, 4.286, -10.259], [4.203, 4.188, -10.273], [0.696, 7.615, -10.022], [3.374, 6.897, -9.82], [6.236, 2.197, -9.801], [1.539, 4.094, -9.586], [2.772, 1.912, -9.585], [0.302, 1.951, -9.574], [-3.077, 7.128, -7.95], [-1.515, 4.432, -7.945], [4.584, 4.419, -7.932], [0.021, 7.12, -7.915], [3.066, 7.095, -7.922], [6.149, 1.763, -7.923], [0.008, 1.781, -7.743], [1.531, 4.416, -7.739], [3.054, 1.783, -7.736], [-1.536, 6.221, -7.367], [6.148, 3.595, -7.335], [4.649, 6.187, -7.335], [1.522, 6.218, -7.251], [7.684, 0.878, -7.265], [4.609, 0.876, -7.241], [1.533, 0.839, -7.183], [-0.045, 3.572, -7.182], [3.11, 3.571, -7.177], [1.541, 6.22, -5.354], [4.622, 0.889, -5.349], [3.082, 3.555, -5.302], [4.615, 6.216, -5.385], [7.681, 0.88, -5.365], [6.153, 3.55, -5.385], [-1.536, 6.217, -5.396], [1.536, 0.877, -5.306], [-0.01, 3.554, -5.305], [3.083, 7.096, -4.735], [6.153, 1.784, -4.734], [4.625, 4.445, -4.735], [-3.072, 7.087, -4.738], [-0.006, 1.771, -4.718], [-1.55, 4.45, -4.738], [-0.007, 7.098, -4.739], [3.078, 1.773, -4.715], [1.537, 4.442, -4.716], [3.076, 7.103, -2.836], [6.152, 1.776, -2.836], [4.614, 4.44, -2.836], [-3.076, 7.103, -2.836], [0.0, 1.776, -2.836], [-1.538, 4.44, -2.836], [0.0, 7.103, -2.836], [3.076, 1.776, -2.836], [1.538, 4.44, -2.836], [0.0, 0.0, -2.205], [7.69, 2.664, -2.205], [6.152, 5.327, -2.205], [-1.538, 7.991, -2.205], [1.538, 2.664, -2.205], [0.0, 5.327, -2.205], [1.538, 7.991, -2.205], [4.614, 2.664, -2.205], [3.076, 5.327, -2.205], [0.0, 0.0, -0.312], [7.69, 2.664, -0.312], [6.152, 5.327, -0.312], [-1.538, 7.991, -0.312], [1.538, 2.664, -0.312], [0.0, 5.327, -0.312], [1.538, 7.991, -0.312], [4.614, 2.664, -0.312], [3.076, 5.327, -0.312], [3.076, 7.103, 0.312], [6.152, 1.776, 0.312], [4.614, 4.44, 0.312], [-3.076, 7.103, 0.312], [0.0, 1.776, 0.312], [-1.538, 4.44, 0.312], [0.0, 7.103, 0.312], [3.076, 1.776, 0.312], [1.538, 4.44, 0.312], [3.076, 7.103, 2.199], [6.152, 1.776, 2.199], [4.614, 4.44, 2.199], [-3.076, 7.103, 2.199], [0.0, 1.776, 2.199], [-1.538, 4.44, 2.199], [0.0, 7.103, 2.199], [3.076, 1.776, 2.199], [1.538, 4.44, 2.199], [1.538, 6.215, 2.83], [4.614, 0.888, 2.83], [3.076, 3.552, 2.83], [4.614, 6.215, 2.83], [7.69, 0.888, 2.83], [6.152, 3.552, 2.83], [-1.538, 6.215, 2.83], [1.538, 0.888, 2.83], [0.0, 3.552, 2.83], [1.54, 6.213, 4.731], [4.614, 0.892, 4.732], [3.072, 3.555, 4.726], [4.614, 6.217, 4.721], [7.695, 0.891, 4.731], [6.156, 3.555, 4.726], [-1.538, 6.213, 4.731], [1.533, 0.891, 4.731], [0.001, 3.548, 4.734], [3.081, 7.105, 5.343], [6.159, 1.782, 5.344], [4.614, 4.441, 5.335], [-3.08, 7.105, 5.343], [0.0, 1.777, 5.369], [-1.532, 4.436, 5.357], [0.001, 7.101, 5.343], [3.069, 1.782, 5.344], [1.533, 4.436, 5.357], [4.614, 4.441, 7.22], [0.001, 7.101, 7.234], [3.062, 1.788, 7.235], [6.166, 1.788, 7.236], [-3.082, 7.105, 7.236], [3.084, 7.105, 7.236], [1.527, 4.433, 7.261], [-1.525, 4.434, 7.261], [0.001, 1.776, 7.289], [6.155, 0.01, 7.83], [3.073, 0.01, 7.83], [4.614, 2.663, 7.836], [3.073, 5.323, 7.843], [-3.071, 5.323, 7.844], [4.615, 7.986, 7.892], [0.001, 5.335, 7.899], [1.536, 2.666, 7.918], [-1.534, 2.667, 7.917], [6.156, 0.02, 9.706], [3.069, 0.019, 9.706], [4.612, 2.661, 9.715], [6.158, 5.311, 9.723], [3.067, 5.31, 9.723], [-0.001, 5.337, 9.832], [4.613, 7.98, 9.829], [1.524, 2.67, 9.866], [-1.526, 2.671, 9.865], [4.613, 4.437, 10.328], [3.047, 7.063, 10.347], [-3.047, 7.063, 10.35], [-0.001, 7.162, 10.343], [3.107, 1.782, 10.393], [6.119, 1.785, 10.391], [1.561, 4.468, 10.462], [-1.562, 4.471, 10.465], [-0.001, 1.754, 10.534], [1.755, 8.007, 12.257], [-1.756, 7.995, 12.276], [0.011, 5.674, 12.563], [4.613, 7.384, 12.572], [4.62, 4.213, 12.603], [1.841, 2.721, 12.668], [7.394, 2.72, 12.668], [4.61, 1.449, 13.605], [-2.51, 5.354, 13.958], [2.536, 5.336, 13.955], [0.007, 1.396, 14.362], [6.808, 0.022, 14.911], [2.43, 0.023, 14.94], [-0.0, 4.061, 15.016], [4.639, 3.857, 15.131], [4.621, 6.677, 15.68], [7.0, 2.634, 15.898], [0.007, 6.648, 15.894], [2.252, 2.65, 15.882], [4.626, 1.288, 16.922], [2.356, 5.359, 16.922], [0.019, 1.265, 17.032], [-2.331, 5.358, 16.957], [2.314, 7.991, 17.818], [4.618, 3.969, 17.988], [-2.283, 7.997, 17.895], [0.024, 3.978, 17.873], [2.323, 2.668, 18.863], [0.006, 6.622, 18.859], [6.942, 2.682, 18.869], [4.641, 6.634, 18.869], [4.612, 1.359, 19.83], [2.348, 5.292, 19.854], [0.042, 1.336, 19.861], [-2.31, 5.308, 19.956], [0.004, 4.049, 20.802], [-2.233, 7.932, 20.811], [4.666, 3.999, 20.908], [2.286, 7.972, 20.656]]}, "structure_relaxed_in_r2scan": {"lattice_angstrom": [[9.227, 0.0, 0.0], [-4.614, 7.991, 0.0], [-3.658, 2.669, 35.266]], "species": ["Zn", "Zn", "Zn", "Zn", "Zr", "Zr", "Zr", "Zr", "Zn", "Zn", "Zn", "Zn", "Zr", "Zr", "Zr", "Zr", "Si", "Si", "Si", "Si", "Si", "C", "C", "C", "C", "C", "C", "C", "C", "C", "Si", "Si", "Si", "Si", "Si", "Si", "Si", "Si", "Si", "C", "C", "C", "C", "C", "C", "C", "C", "C", "Si", "Si", "Si", "Si", "Si", "Si", "Si", "Si", "Si", "C", "C", "C", "C", "C", "C", "C", "C", "C", "Si", "Si", "Si", "Si", "Si", "Si", "Si", "Si", "Si", "C", "C", "C", "C", "C", "C", "C", "C", "C", "Si", "Si", "Si", "Si", "Si", "Si", "Si", "Si", "Si", "C", "C", "C", "C", "C", "C", "C", "C", "C", "Si", "Si", "Si", "Si", "Si", "Si", "Si", "Si", "Si", "C", "C", "C", "C", "C", "C", "C", "C", "C", "Si", "Si", "Si", "Si", "Si", "Si", "Si", "Si", "Si", "C", "C", "C", "C", "C", "C", "C", "C", "C", "Si", "Si", "Si", "Si", "Si", "Si", "Si", "Si", "Si", "C", "C", "C", "C", "C", "C", "C", "C", "C", "Si", "Si", "Si", "Si", "Si", "Si", "Si", "Si", "Si", "Zn", "Zn", "Zr", "Zr", "Si", "Zr", "Zr", "Zn", "Zn", "Zn", "Zn", "Zr", "Zr", "Zr", "Zr", "Zn", "Zn", "Zn", "Zn", "Zr", "Zr", "Zr", "Zr", "Zn", "Zn", "Zn", "Zn", "Zr", "Zr", "Zr", "Zr", "Zn", "Zn", "Zn", "Zn", "Zr", "Zr", "Zr", "Zr"], "cartesian_positions_angstrom": [[1.394, 7.926, -13.44], [-1.014, 4.026, -13.324], [-3.166, 7.969, -13.338], [3.685, 3.893, -13.225], [-0.85, 6.666, -12.509], [6.052, 2.525, -12.378], [3.724, 6.647, -12.466], [1.201, 2.666, -12.245], [6.127, 5.312, -11.869], [3.588, 1.298, -11.677], [1.406, 5.47, -11.452], [8.126, 1.049, -11.221], [-3.171, 7.552, -10.271], [-1.114, 4.409, -10.2], [4.232, 4.14, -10.32], [0.71, 7.839, -9.982], [3.21, 6.75, -9.823], [6.476, 2.287, -9.745], [1.623, 4.102, -9.569], [2.727, 1.934, -9.595], [0.263, 2.031, -9.556], [-3.087, 7.14, -7.959], [-1.521, 4.454, -7.91], [4.592, 4.42, -7.939], [0.014, 7.145, -7.923], [3.066, 7.083, -7.925], [6.174, 1.78, -7.918], [0.016, 1.79, -7.737], [1.509, 4.428, -7.741], [3.057, 1.787, -7.754], [-1.542, 6.248, -7.362], [6.15, 3.608, -7.3], [4.648, 6.19, -7.331], [1.507, 6.233, -7.258], [7.7, 0.872, -7.264], [4.613, 0.893, -7.242], [1.537, 0.844, -7.178], [-0.052, 3.581, -7.158], [3.108, 3.581, -7.185], [1.538, 6.22, -5.358], [4.624, 0.898, -5.351], [3.081, 3.56, -5.309], [4.615, 6.212, -5.388], [7.684, 0.877, -5.364], [6.151, 3.553, -5.373], [-1.536, 6.226, -5.392], [1.541, 0.881, -5.303], [-0.012, 3.558, -5.291], [3.083, 7.093, -4.737], [6.156, 1.786, -4.733], [4.623, 4.448, -4.73], [-3.075, 7.09, -4.735], [-0.004, 1.772, -4.717], [-1.552, 4.458, -4.732], [-0.006, 7.103, -4.74], [3.08, 1.781, -4.716], [1.537, 4.448, -4.715], [3.076, 7.103, -2.836], [6.152, 1.776, -2.836], [4.614, 4.44, -2.836], [-3.076, 7.103, -2.836], [0.0, 1.776, -2.836], [-1.538, 4.44, -2.836], [0.0, 7.103, -2.836], [3.076, 1.776, -2.836], [1.538, 4.44, -2.836], [0.0, 0.0, -2.205], [7.69, 2.664, -2.205], [6.152, 5.327, -2.205], [-1.538, 7.991, -2.205], [1.538, 2.664, -2.205], [0.0, 5.327, -2.205], [1.538, 7.991, -2.205], [4.614, 2.664, -2.205], [3.076, 5.327, -2.205], [0.0, 0.0, -0.312], [7.69, 2.664, -0.312], [6.152, 5.327, -0.312], [-1.538, 7.991, -0.312], [1.538, 2.664, -0.312], [0.0, 5.327, -0.312], [1.538, 7.991, -0.312], [4.614, 2.664, -0.312], [3.076, 5.327, -0.312], [3.076, 7.103, 0.312], [6.152, 1.776, 0.312], [4.614, 4.44, 0.312], [-3.076, 7.103, 0.312], [0.0, 1.776, 0.312], [-1.538, 4.44, 0.312], [0.0, 7.103, 0.312], [3.076, 1.776, 0.312], [1.538, 4.44, 0.312], [3.076, 7.103, 2.199], [6.152, 1.776, 2.199], [4.614, 4.44, 2.199], [-3.076, 7.103, 2.199], [0.0, 1.776, 2.199], [-1.538, 4.44, 2.199], [0.0, 7.103, 2.199], [3.076, 1.776, 2.199], [1.538, 4.44, 2.199], [1.538, 6.215, 2.83], [4.614, 0.888, 2.83], [3.076, 3.552, 2.83], [4.614, 6.215, 2.83], [7.69, 0.888, 2.83], [6.152, 3.552, 2.83], [-1.538, 6.215, 2.83], [1.538, 0.888, 2.83], [0.0, 3.552, 2.83], [1.539, 6.21, 4.729], [4.612, 0.889, 4.729], [3.074, 3.555, 4.728], [4.612, 6.214, 4.724], [7.696, 0.889, 4.73], [6.155, 3.553, 4.728], [-1.538, 6.212, 4.729], [1.534, 0.887, 4.73], [-0.001, 3.546, 4.735], [3.078, 7.103, 5.349], [6.156, 1.779, 5.345], [4.614, 4.44, 5.351], [-3.08, 7.1, 5.348], [0.002, 1.774, 5.369], [-1.534, 4.437, 5.361], [0.0, 7.099, 5.343], [3.07, 1.781, 5.345], [1.533, 4.435, 5.36], [4.614, 4.438, 7.243], [0.0, 7.103, 7.228], [3.069, 1.787, 7.232], [6.159, 1.786, 7.232], [-3.081, 7.103, 7.24], [3.078, 7.102, 7.242], [1.53, 4.435, 7.267], [-1.529, 4.434, 7.268], [0.003, 1.774, 7.287], [6.15, 0.011, 7.837], [3.075, 0.011, 7.832], [4.615, 2.656, 7.862], [3.073, 5.325, 7.873], [-3.072, 5.325, 7.87], [4.613, 7.982, 7.896], [0.001, 5.338, 7.895], [1.542, 2.663, 7.916], [-1.539, 2.661, 7.913], [6.146, 0.019, 9.71], [3.074, 0.022, 9.699], [4.615, 2.653, 9.744], [6.161, 5.321, 9.759], [3.066, 5.323, 9.762], [0.001, 5.347, 9.829], [4.614, 7.986, 9.818], [1.532, 2.661, 9.853], [-1.528, 2.662, 9.846], [4.614, 4.432, 10.366], [3.039, 7.093, 10.384], [-3.037, 7.09, 10.377], [-0.008, 7.169, 10.356], [3.101, 1.77, 10.427], [6.134, 1.772, 10.429], [1.552, 4.454, 10.466], [-1.55, 4.456, 10.466], [-0.001, 1.756, 10.533], [1.868, 7.992, 12.41], [-1.822, 7.982, 12.402], [0.004, 5.656, 12.557], [4.625, 7.384, 12.64], [4.62, 4.109, 12.649], [1.812, 2.724, 12.697], [7.413, 2.738, 12.71], [4.629, 1.366, 13.683], [-2.456, 5.362, 14.085], [2.49, 5.348, 14.044], [-0.005, 1.376, 14.486], [6.759, 0.022, 15.093], [2.468, 0.059, 15.092], [0.008, 4.08, 15.016], [4.618, 3.832, 15.182], [4.631, 6.692, 15.668], [7.06, 2.658, 15.977], [-0.013, 6.597, 16.046], [2.186, 2.668, 16.003], [4.622, 1.322, 17.022], [2.404, 5.344, 17.042], [0.008, 1.222, 17.171], [-2.386, 5.336, 17.07], [2.278, 7.973, 17.94], [4.611, 3.943, 18.099], [-2.26, 7.981, 18.009], [0.021, 3.96, 17.857], [2.303, 2.647, 18.954], [-0.003, 6.597, 18.93], [6.946, 2.665, 18.942], [4.637, 6.623, 18.963], [4.598, 1.352, 19.897], [2.366, 5.267, 19.959], [0.026, 1.302, 19.979], [-2.325, 5.281, 20.032], [0.015, 4.025, 20.821], [-2.236, 7.91, 20.903], [4.645, 3.973, 21.002], [2.267, 7.944, 20.723]]}}], "notes_on_the_results": {"notes": ["the search could add or remove atoms at the chemical potentials given, as if from a reservoir, and the interface energy includes what that gained; had the two crystals been their only source, with pure elements left over, the same cells would give 1.92 J/m², or less if those elements reacted in turn"]}, "run_times": ["structure search with the learned potential PET-MAD, 2 runs (159 to 204 atoms): 500 to 574 s each on 16 vCPUs (Intel Xeon).", "r²SCAN relaxation in our DFT code, 2 runs (159 to 204 atoms): 195 to 259 s each on 16 vCPUs (AMD EPYC, Intel Xeon).", "r²SCAN single point in our DFT code (159 atoms): 580 s on 16 vCPUs (Intel Xeon).", "r²SCAN single point in our DFT code (204 atoms): 408 s on 16 vCPUs (AMD EPYC)."]}